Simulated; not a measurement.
{"formula": "Rb2KMoO4", "space_group": "C2", "property": "magnetic ground state among collinear orders", "method": {"name": "r²SCAN+U (U = 2.7 eV on Mo)", "program": "dft", "known_error": "On oxides and halides with a U in our tests, it told rightly whether a magnet has a net moment or is an antiferromagnet in 158 of 184, missed measured ordered moments by 0.3 μB on average, and gave an order to 10 of 11 that really have none. Its competing phases and elements may have used any of our builds. Put on one zero, their energies agreed within 0.13 meV per atom in nine of ten, but about one magnetic run in fifty ended in another state."}, "notes": ["The moments are spins alone, and a site's is that within a sphere whose radius is about 0.4 of its atom's shortest bond. That holds only a third to three quarters of a 4d or 5d ion's spin.", "A label such as O2 counts that element's sites, in the structure's order.", "The gap in r²SCAN+U may be too narrow, but a U on Mo or W can also open a gap in a crystal that is really a metal.", "A U can give moments to a compound with one d electron that really has none, as it does the metal SrVO₃, and VO₂, whose ions really pair."], "caution": "Some of these results are doubtful; see the notes after them.", "structure": {"cell": {"a": 8.453, "b": 7.445, "c": 6.655, "beta": 129.2}, "sites": [["Rb", "2a", 0, 0, 0], ["Rb", "2b", 0, 0.789, 0.5], ["K", "2a", 0, 0.5021, 0], ["Mo", "2b", 0, 0.3044, 0.5], ["O", "4c", 0.1727, 0.2038, 0.8269], ["O", "4c", 0.1755, 0.4363, 0.4844]], "relaxed_in": "r²SCAN+U (U = 2.7 eV on Mo)", "starting_structure": "a calculated one from the Alexandria database"}, "values": {"magnetic_order": "antiferromagnetic", "kind_of_order_is_decided_in_this_method": false, "net_moment_μB_per_formula_unit": 0.0, "site_moments_μB": {"Mo": [0.41, -0.41], "O2": [0.04, -0.04]}, "list_of_orders_from_another_structure_or_filling": [{"order": "the ground state's order (spins opposed in half of the Mo–Mo pairs at 6.01 Å and all at 6.67 Å)", "energy_meV_per_magnetic_atom": -0.4}, {"order": "spins opposed in half of the Mo–Mo pairs at 6.01 Å and half at 6.67 Å", "energy_meV_per_magnetic_atom": -0.3}, {"order": "parallel spins", "energy_meV_per_magnetic_atom": 0}, {"order": "spins opposed in all of the Mo–Mo pairs at 6.01 Å and none at 6.67 Å", "energy_meV_per_magnetic_atom": 0.1}]}, "ground_state": {"method": "r²SCAN+U", "program": "dft", "energy_above_hull_meV_per_atom": 18}, "notes_on_the_results": {"notes": ["By their coarse meshes of k-points, the list's energies can be several meV off.", "The runs in the list of orders had another structure, spin state or filling of the orbitals than the ground state, so their energies don't measure the coupling of its spins.", "The lowest orders that were compared lie within 1 meV per magnetic atom of each other, so in this method the crystal would order only below about 10 K, if at all, unless other pairs of spins couple more strongly.", "The crystal's relaxation began in space group I-4 with 8 atoms in the primitive cell, and didn't keep that symmetry.", "The lowest calculated mixture of competing phases rests on the fitted energy of Mo, with which that metal's compounds are usually off by 0.1 eV for each of its atoms, and seldom by over 0.3. Alloys and other metal-rich compounds of Mo are left out in r²SCAN+U, and one of them might lower the mixture.", "The magnetic order is undecided, since the lowest states are too close to rank with confidence. One of them has a net moment of 1.0 μB per formula unit, and the values are for another. Spins are opposed in all of the Mo–Mo pairs at 5.63 Å and in none at 6.36 Å. With its spins parallel, the net moment is 1.00 μB per formula unit, which counts the spin outside the spheres too.", "This is the lowest state found from 12 collinear starts. The list's distances and energies, per Mo, are from rougher runs with fewer k-points, on one structure from earlier in the search, far from the final one. With the two compared states relaxed and with the full k-points, this state lies 0.3 meV per Mo below parallel spins. The gap depends on the order: in r²SCAN+U and on the same k-points, another state, with a net moment of 1.0 μB per formula unit, has a gap that is 0.09 eV narrower. In the rougher runs, an opposed order at −0.3 meV per Mo has a gap in r²SCAN+U that is 0.19 eV wider than parallel spins'.", "Parallel spins gain 36 meV per Mo by a distortion that changes the crystal's symmetry, to which an opposed order led, and the comparison allows for that.", "The electrons with a U may settle in several states, and this is the lowest that a search found in this cell."]}}